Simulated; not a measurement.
{"formula": "Cs4PbCl6", "space_group": "R-3c", "property": "refractive index and optical absorption", "method": {"name": "r²SCAN with spin–orbit coupling, by independent particles, with the shift that would give HSE06's gap without the coupling, and without excitons, local fields or phonons", "program": "dft", "known_error": "In our tests it missed 15 measured gaps of compounds of Tl, Pb or Bi by 0.4 eV on average, mostly too low, and eight refractive indices were 4% too high."}, "notes": ["Each transition is smeared by 0.1 eV, which limits how well an onset is placed.", "In our tests on five halides of Tl or Pb, HSE06's gap with the coupling was 0.4 to 1.0 eV narrower than the measured one.", "The remaining notes are on the crystal's structure and ground state.", "Without spin–orbit coupling, the gap in r²SCAN+rVV10 of a halide of Tl or Pb is typically about 10% too narrow.", "With spin–orbit coupling a gap in r²SCAN+rVV10 is usually too narrow, so it needn't be nearer the real one than the gap without."], "structure": {"cell": {"a": 13.037, "c": 16.576}, "sites": [["Cs", "6a", 0, 0, 0.25], ["Cs", "18e", 0.3738, 0, 0.25], ["Pb", "6b", 0, 0, 0], ["Cl", "36f", 0.0278, 0.1928, 0.3986]], "relaxed_in": "r²SCAN+rVV10", "starting_structure": "a calculated one from the Materials Project"}, "values": {"refractive_index_at_long_wavelengths": 1.73, "electronic_permittivity": 2.99, "refractive_index_at_589_nm": 1.77, "refractive_index_at_589_nm_by_polarisation": {"across c": 1.76, "along c": 1.77}, "birefringence_at_long_wavelengths": 0.01, "birefringence_at_589_nm": 0.011, "abbe_number": 26, "onset_of_direct_absorption_at_1_per_μm_eV": 4.47, "onset_above_band_gap_eV": 0.0, "onset_of_direct_absorption_at_10_per_μm_eV": 4.47, "direct_absorption_at_589_nm_per_μm": 0, "efficiency_of_an_ideal_solar_cell_0.5_μm_thick_by_direct_absorption_percent": 0.0}, "measured": ["The measured optical gap is 4.32 eV, the peak of the lowest exciton, at an unstated temperature, by optical absorption, on a pressed polycrystalline foil, taken here to be of the form with space group R-3c (Stojkovski and Szafrański, Inorganic Chemistry, 2024).", "A measured optical gap includes the effect of vibrations, which usually narrow it, by as much as 1 eV in the widest gaps. The exciton's binding lowers it too, and only some calculations include that. It can lie above a calculated one where the gap is indirect or forbidden, or where it is read from a Tauc plot, which depends on the kind of transition that is assumed."], "ground_state": {"method": "r²SCAN+rVV10", "program": "dft", "energy_above_hull_meV_per_atom": 0, "magnetic_order": "none"}, "notes_on_the_results": {"notes": ["Every transition is moved up by 0.57 eV, which without the coupling would make the least direct gap 5.19 eV, as in HSE06. The coupling narrows r²SCAN's least direct gap by 0.72 eV, to 3.90 eV, which the shift makes 4.47 eV. It narrows r²SCAN's band gap by 0.71 eV, and the same change turns the 5.18 eV in HSE06 into 4.46 eV.", "All polarisations reach 1 per μm together, at 4.47 eV.", "Up to 11 eV, the mean ε₂, smoothed, has peaks of 2.2 at 4.6 eV, 4.2 at 5.9 eV, 3.6 at 7.2 eV and 3.0 at 10.0 eV.", "Without the coupling, by the same functional and shift, absorption would reach 1 per μm at 5.24 eV, which is 0.06 eV above its band gap of 5.18 eV; the spread between polarisations would be 0.12 eV; the index at 589 nm would be 1.75; the Abbe number would be 31.1; a film's efficiency would be 0.0%."]}, "run_times": {"this_property": ["r²SCAN single point, 2 runs (22 atoms): 23 s (3×3×3 k-mesh) and 35 s (54 k-points) on 4 vCPUs (AMD EPYC).", "r²SCAN single point with band energies, 2 runs (22 atoms, 3×3×3 k-mesh): 12 s (bands at 12 k-points) and 19 s (bands at 24 k-points) on 16 vCPUs (AMD EPYC).", "HSE06 single point with band energies (22 atoms, 2×2×2 k-mesh, bands at 1 k-point): 23 s on 32 vCPUs (AMD EPYC).", "r²SCAN+SOC single point with band energies (22 atoms, 3×3×3 k-mesh, with a search for the band edges over many further k-points): 26 s on 16 vCPUs (AMD EPYC).", "r²SCAN+SOC single point with independent-particle optics (22 atoms, 3×3×3 k-mesh, 9×9×9 k-mesh for the optics, 274 empty bands): 64 min on 32 vCPUs (AMD EPYC).", "r²SCAN single point with independent-particle optics (22 atoms, 3×3×3 k-mesh, 9×9×9 k-mesh for the optics, 137 empty bands): 6.2 min on 16 vCPUs (AMD EPYC).", "r²SCAN single point with independent-particle optics (22 atoms, 3×3×3 k-mesh, 137 empty bands): 11 min on 4 vCPUs (AMD EPYC).", "Together these used 37 vCPU-hours."]}}